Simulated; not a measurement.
{"formula": "DyNiP", "space_group": "P6_3/mmc", "property": "surface energy and work function", "of": {"face": "(0 0 0 1)", "termination": "half a plane of Dy, with P at 1.90 Å beneath it as cut"}, "method": {"name": "r²SCAN on a slab", "program": "our DFT code", "known_error": "In our r²SCAN tests, work functions were 0.2 eV too low on average and up to 0.7 (37 faces of 16 crystals), and five elements' mean surface energies within 21% of measurement; compounds' are untested."}, "notes": ["The slab has no spin, so any moment that Ni would take up at the face is left out.", "The surface stress is rough: in our test on one face of a metal, it went from 0.8 to 1.9 N/m with the mesh and the thickness.", "The cut leaves half of one plane on each side, and a face that ends in a whole plane can have very different values.", "The cut breaks 23.1 Dy–Ni (2.99 Å) and 23.1 Dy–P (2.93 Å) bonds per nm², for the two new faces together.", "The slab is bare and stoichiometric. A learned potential (PET-OMat) chose its cut and starting positions, from which r²SCAN relaxed it. A reconstruction may have been missed, and no other thickness was tried.", "The remaining notes are on the crystal's structure and ground state.", "Dy is calculated as trivalent, with its 4f electrons held in the core, so their moment and levels are left out. Its PAW file is pslibrary's, regenerated with an added f projector that was set by agreement with VASP."], "structure": {"cell": {"a": 3.872, "c": 15.427}, "sites": [["Dy", "2a", 0, 0, 0], ["Dy", "2b", 0, 0, 0.25], ["Ni", "4f", "1/3", "2/3", 0.1284], ["P", "4f", "1/3", "2/3", 0.623]], "relaxed_in": "r²SCAN", "starting_structure": "a calculated one from the Materials Project", "slab": {"atoms": 24, "thickness_A": 15.4, "surface_cell": {"a": 3.87, "b": 6.71, "gamma": 90.0}}}, "values": {"surface_energy_J_per_m2": 1.98, "work_function_eV": 2.5, "tensile_surface_stress_averaged_over_directions_N_per_m": 0.0, "outer_atoms_move_out_from_slab_middle_A": {"Dy": -0.33}}, "ground_state": {"method": "r²SCAN", "program": "our DFT code", "energy_above_hull_meV_per_atom": 0, "magnetic_order_without_4f_moments": "none"}, "notes_on_the_results": {"notes": ["Another cut of this face gives 1.91 J/m², as the mean of its two sides.", "Another cut of this face gives 1.94 J/m²."]}, "run_times": {"this_property": ["The learned potential PET-OMat, first guess at the structure, which DFT may not use (12 atoms): 7 s on 4 vCPUs (AMD EPYC).", "The learned potential PET-OMat, screening and relaxations of candidate slabs, 3 runs (at most 112 atoms): from 20 s (1 face) to 3.3 min (14 faces) on 16 vCPUs, summing to 4.3 min.", "Our DFT code, r²SCAN relaxation in a fixed cell, 6 runs (cell with vacuum): from 14 s (12 atoms, 100 k-points, 5 steps) to 2.0 min (60 atoms, 20 k-points, 5 steps) on 16 vCPUs (AMD EPYC), summing to 7.0 min.", "Our DFT code, r²SCAN single point, 8 runs: from 41 s (12 atoms, 1,120 k-points) to 2.4 min (48 atoms, 56 k-points, cell with vacuum) on 16 vCPUs (AMD EPYC), summing to 11 min.", "Our DFT code, r²SCAN single point, 2 runs (12 atoms): 21 s (980 k-points) and 30 s (196 k-points, cell with vacuum) on 4 vCPUs (AMD EPYC).", "Together these used 6.1 vCPU-hours.", "These runs were for 6 cuts of its faces together."]}}